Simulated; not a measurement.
{"formula": "Sc2IrAu", "space_group": "P4/mmm", "property": "optical response and colour of a metal", "method": {"name": "r²SCAN", "program": "dft", "known_error": "In our tests on 21 metals, its reflectance near 633 nm missed the measured one by 4 percentage points in the median, but by 19 to 28 in copper, TiN and AuAl₂, and in an earlier test by 38 in VN."}, "notes": ["The spectrum is that of independent particles, without local fields or spin–orbit coupling. The free electrons' damping isn't calculated, but taken as 0.1 eV. The transitions between bands are smeared by 0.1 eV, and their lifetimes, which would smooth peaks and dips, are left out.", "A reflectance is a flat surface's at normal incidence, and the colour is that of its mirror reflection in daylight. They and ε are means over polarisations. The film is free-standing and has that mean ε, and the sunlight is AM1.5G. The sphere is far smaller than the wavelength, and a value for a range is a mean over photon energy. The dip is the lowest clear local minimum from 390 to 750 nm, and its place is only rough.", "r²SCAN puts the filled d bands of Au too high, so any transitions from them begin too low, in a true metal by some tenths of an eV.", "The lowest plasmon is taken as the first energy at which ε₁ rises through zero with an ε₂ under 2, or under 5 if that zero is sharp. The strongest peak of energy loss can lie far higher. Over 8 eV ε₁ often grazes zero, so the plasmon can be many eV wide, and another zero could have counted. Its energy hasn't been tested against measurement."], "structure": {"cell": {"a": 3.205, "c": 6.991}, "sites": [["Sc", "2g", 0, 0, 0.2353], ["Ir", "1c", 0.5, 0.5, 0], ["Au", "1d", 0.5, 0.5, 0.5]], "relaxed_in": "r²SCAN", "starting_structure": "a calculated one from the Alexandria database"}, "values": {"unscreened_plasma_energy_of_free_electrons_eV": 5.5, "least_unscreened_plasma_energy_over_polarisations_eV": 4.83, "polarisation_of_plasmon_and_onset": "along c", "lowest_plasmon_eV": 12.41, "interband_onset_eV": null, "reflectance_percent": {"450 nm": 31, "550 nm": 40, "633 nm": 52, "650 nm": 54}, "permittivity_at_633_nm": {"ε1": -3.6, "ε2": 9.1}, "dip_in_reflectance": {"wavelength_nm": 400, "reflectance_percent": 30}, "interband_ε2": {"0.5 eV": 41, "0.75 eV": 30, "1 eV": 31, "1.25 eV": 22, "1.5 eV": 12, "2 eV": 8.6, "3 eV": 7.1, "5 eV": 13}, "plasmonic_quality_−ε1/ε2_at_633_nm": 0.39, "colour_CIELAB": {"L*": 70, "a*": 7, "b*": 13, "C*": 15}, "sunlight_absorbed_by_an_opaque_piece_percent": 41, "daylight_through_a_10_nm_film_percent": 47, "width_of_hyperbolic_range_eV": 0.0, "absorption_of_a_small_sphere_in_water_um2_per_um3": {"400 to 700 nm": 23, "700 to 1350 nm": 6.4}, "mean_interband_ε2_from_800_to_2500_nm": 26}, "ground_state": {"method": "r²SCAN", "program": "dft", "energy_above_hull_meV_per_atom": 15, "magnetic_order": "none"}, "notes_on_the_results": {"notes": ["The free electrons' plasma energy is 5.50 eV (4.8 across c and 6.6 along c). The plasmon is given for light polarised along c, where the crystal conducts best. That polarisation's ε₁ first rises through zero at 2.40 eV, but with an ε₂ of 5.4 that is too damped to count as a plasmon. The lowest zero that is sharp, or has little loss, is the plasmon at 12.41 eV.", "Up to 8 eV, the mean ε₂ of the transitions between bands has a local peak of 15 at 4.6 eV. For light polarised along c, the ε₂ of the transitions between bands is already over 1 at 0.3 eV, the lowest energy that is looked at, so no onset is given. A clear window, in which it stays under 1 just above the plasmon, is looked for only where the plasmon lies under 5 eV.", "At 633 nm, depending on the polarisation, it reflects 50% across c and 56% along c, a contrast of 7 points by the unrounded values.", "Between 0.5 and 5 eV, a small sphere of it in water absorbs with its most prominent peak at 2.25 eV, where its cross-section for each volume is 28 μm² per μm³ and ε is −1.2 + 5.8i for the polarisation that absorbs most. By 5 eV that cross-section has risen further, to 43. The sphere's plasmon needs ε₁ near −3.5 and a small ε₂.", "From 4.58 eV to 4.83 eV, ε₁ is negative for one polarisation and positive for another, and that is the widest of several such stretches. But to count as hyperbolic it has to be larger in size than ε₂ in both, and no such range is 0.05 eV wide. Within that stretch it comes nearest at 4.73 eV, where ε is −0.99 + 13i across c and 1.4 + 18i along c.", "The remaining notes are on the crystal's structure and ground state.", "The crystal's relaxation began in space group Pmmm with 4 atoms in the primitive cell, and ended within 0.03 Å of the higher symmetry of space group P4/mmm."]}, "run_times": {"this_property": ["r²SCAN single point with independent-particle optics (4 atoms, 800 k-points, 400-point k-mesh for the optics, 68 bands, k·p interpolation between the k-points): 52 s on 4 vCPUs (AMD EPYC)."]}}